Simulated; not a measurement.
{"formula": "Rb3CrF7", "space_group": "P4/mbm", "property": "Bader charges", "method": {"name": "r²SCAN+U (U = 1 eV on Cr), with Bader's analysis of the density", "program": "our DFT code", "known_error": "In our tests on over 100 crystals, our DFT code's and VASP's mean charges of an element differed by 0.01 e in the median, and by about 0.3 e at most, in perchlorates, where our DFT code's match a calculation with all the electrons."}, "notes": ["Sites are numbered by element in the order of the structure's list, and are given only where an element's atoms differ by 0.05 e or more.", "A Bader charge is not an oxidation state: in a salt it's usually smaller, and in an alloy it also counts how the atoms share the space.", "Our own script averages the atoms' charges, and gives any maximum of the density on a bond between two like atoms of a non-metal or metalloid to those atoms.", "The remaining notes are on the crystal's structure and ground state.", "In our tests on five chlorides and bromides, the gap in r²SCAN with a U was up to 1.5 eV too narrow. We have tested no fluoride, whose gap may be several eV too narrow.", "r²SCAN+U can choose the wrong magnetic order, or give one to a crystal that really has none."], "caution": "The crystal's structure or ground state is in some doubt; see the notes after the results.", "values": {"mean_charges_e": {"Rb": 0.92, "Cr": 2.32, "F": -0.72}, "charges_of_unlike_sites_e": {"F1": -0.89, "F2": -0.73, "F3": -0.68}, "mean_basin_volumes_Å3": {"Rb": 25.3, "Cr": 6.3, "F": 15.3}}, "structure": {"cell": {"a": 8.054, "c": 5.835}, "sites": [["Rb", "2a", 0, 0, 0], ["Rb", "4h", 0.1909, 0.6909, 0.5], ["Cr", "2d", 0, 0.5, 0], ["F", "2b", 0, 0, 0.5], ["F", "4g", 0.1632, 0.6632, 0], ["F", "8k", 0.3891, 0.8891, 0.2222]], "relaxed_in": "r²SCAN+U (U = 1 eV on Cr)", "starting_structure": "a measured one from the Crystallography Open Database"}, "ground_state": {"method": "r²SCAN+U", "program": "our DFT code", "energy_above_hull_meV_per_atom": 2, "magnetic_order": "antiferromagnetic", "kind_of_order_is_decided_in_this_method": false}, "notes_on_the_results": {"notes": ["The remaining notes are on the crystal's structure and ground state.", "The magnetic order is undecided, since the lowest states are too close to rank with confidence."]}, "run_times": {"this_property": ["Our DFT code, r²SCAN+U single point with Bader charges (22 atoms, 175 k-points, spin-polarised): 44 s on 16 vCPUs (AMD EPYC)."]}}